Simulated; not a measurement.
{"material": "amorphous Hf₀.₉Ca₀.₁O₁.₉ on InAlAs₂", "family": "amorphous insulators on silicon, germanium and other cubic channels", "design": {"channel": "InAlAs2", "host": "Hf", "guest": "Ca", "share": 0.1, "nitrogen": 0}, "what": "one cell of amorphous Hf₀.₉Ca₀.₁O₁.₉", "formula": "Ca3Hf31O65", "method": "Quenched from the melt with the learned potential PET-MAD, which also gave the vibrations, and relaxed with its cell in r²SCAN (our DFT code). The gap with vibrations is from one snapshot, so its difference from the gap at rest is noisy. A gap is at Γ. It passes over one filled level for every 20 anions, and up to as many empty ones that are spread over fewer than ten atoms. The optical permittivity is from r²SCAN in VASP.", "check_against_measurements": {"summary": "This method failed its check, against internal photoemission from one group on 12 channels and photoemission from seven groups on silicon. Between channels, a change in the insulator's conduction edge over the channel's valence edge was 0.68 eV off (root mean square), where 0.5 was allowed and predicting no change gives 0.70. A change of insulator was 0.69 eV off for electrons, against 0.64, and 0.87 for holes, against 0.92. Without silica, both were about twice as far off as predicting no change. Against internal photoemission, the conduction edges of insulators other than silica lay 0.5 eV too low on silicon, on average, and 0.5 eV too high on germanium. Barriers for holes were 0.7 eV too high on average, and Al₂O₃'s and HfO₂'s on silicon 0.9 to 2.3 eV too high. Nine of the alloy channels weren't compared, SiGe among them. The channel's gap, which the barrier for electrons subtracts, is unchecked, as are the density, the permittivity and the bonds.", "properties": {}}, "caveats": ["By our own rule, a cell is partly crystallised if its cations' strongest Bragg peak is over half a perfect crystal's. Glassy ones have 0.15 to 0.4 of it, and some lie between.", "The hybrid's gaps of these glasses can miss those of real films by about 2 eV either way. Silica's is 9.9 eV against a measured 8.9 (Afanas'ev and Stesmans, 2000)."], "quench_ps": 14.1, "partly_crystallised": false, "density_g_cm3": 8.41, "optical_permittivity_zz": 4.01, "gap_ev": {"r2scan": 4.831, "hse06": 5.884, "dielectric_dependent_pbe0": 6.629, "dielectric_dependent_pbe0_with_vibrations": 6.457}, "cations": {"Ca": {"anions_around": 6.667, "median_bond_angstrom": 2.401}, "Hf": {"anions_around": 6.097, "median_bond_angstrom": 2.087}}, "largest_force_left_ev_angstrom": 0.034, "structure_from_learned_potential": {"lattice_angstrom": [[10.956, 0.0, 0.0], [0.0, 10.956, 0.0], [0.0, 0.0, 10.956]], "sites_fractional": [["O", 0.094, 0.8375, 0.0549], ["Hf", 0.8385, 0.7665, 0.7359], ["O", 0.9517, 0.3748, 0.6036], ["O", 0.0409, 0.0568, 0.4185], ["Hf", 0.9064, 0.9344, 0.4016], ["Hf", 0.0805, 0.7566, 0.5734], ["O", 0.5113, 0.6037, 0.4657], ["Hf", 0.5642, 0.9231, 0.7188], ["O", 0.2801, 0.2724, 0.8714], ["O", 0.4156, 0.8038, 0.7101], ["Hf", 0.5747, 0.9566, 0.375], ["O", 0.5669, 0.582, 0.9772], ["O", 0.769, 0.6117, 0.8316], ["O", 0.8389, 0.6629, 0.1143], ["O", 0.4215, 0.0431, 0.0269], ["Hf", 0.2178, 0.9689, 0.4013], ["Hf", 0.3809, 0.919, 0.1524], ["Hf", 0.4386, 0.2195, 0.4677], ["O", 0.9303, 0.7509, 0.9023], ["Hf", 0.1143, 0.0369, 0.0542], ["O", 0.7095, 0.3068, 0.7089], ["O", 0.6411, 0.355, 0.2127], ["O", 0.5372, 0.1346, 0.3275], ["Ca", 0.637, 0.7308, 0.1519], ["O", 0.3807, 0.4061, 0.0729], ["O", 0.2901, 0.1216, 0.4596], ["O", 0.7443, 0.4063, 0.9573], ["O", 0.9126, 0.1872, 0.8444], ["O", 0.6075, 0.0935, 0.8244], ["Hf", 0.5625, 0.4584, 0.3562], ["O", 0.7538, 0.0333, 0.3592], ["O", 0.0822, 0.8392, 0.7439], ["Hf", 0.6402, 0.4791, 0.7948], ["O", 0.8961, 0.8229, 0.5509], ["O", 0.4111, 0.7482, 0.0964], ["O", 0.3883, 0.3809, 0.3883], ["O", 0.5333, 0.3421, 0.8874], ["O", 0.1952, 0.6232, 0.7473], ["O", 0.8862, 0.2018, 0.1989], ["Hf", 0.0414, 0.224, 0.5163], ["Hf", 0.7205, 0.206, 0.2935], ["Hf", 0.3481, 0.579, 0.1495], ["Ca", 0.0552, 0.6902, 0.2437], ["O", 0.9612, 0.6328, 0.6631], ["O", 0.2155, 0.9989, 0.2064], ["O", 0.7285, 0.8835, 0.0312], ["Hf", 0.1084, 0.2047, 0.8227], ["O", 0.5617, 0.9324, 0.181], ["Hf", 0.7778, 0.3747, 0.5465], ["Hf", 0.4393, 0.2107, 0.8023], ["O", 0.7053, 0.5233, 0.626], ["O", 0.6272, 0.3023, 0.4503], ["O", 0.665, 0.767, 0.657], ["O", 0.0575, 0.5645, 0.9771], ["O", 0.5221, 0.5543, 0.206], ["O", 0.3984, 0.0389, 0.7435], ["O", 0.7316, 0.5218, 0.4016], ["Hf", 0.9818, 0.3622, 0.2512], ["Hf", 0.26, 0.924, 0.7454], ["O", 0.118, 0.1392, 0.6576], ["O", 0.6942, 0.1619, 0.0697], ["O", 0.177, 0.3716, 0.5543], ["Ca", 0.3637, 0.6361, 0.6045], ["O", 0.863, 0.156, 0.5734], ["O", 0.4838, 0.5731, 0.7599], ["O", 0.6695, 0.7957, 0.3716], ["O", 0.9361, 0.0323, 0.0363], ["Hf", 0.0875, 0.4903, 0.6666], ["Hf", 0.7829, 0.1338, 0.7296], ["O", 0.9108, 0.8539, 0.2435], ["O", 0.281, 0.592, 0.9728], ["O", 0.2585, 0.6205, 0.2971], ["O", 0.0883, 0.3915, 0.8243], ["O", 0.2829, 0.8183, 0.8952], ["Hf", 0.5643, 0.4148, 0.0534], ["O", 0.8585, 0.308, 0.3858], ["Hf", 0.8601, 0.2338, 0.022], ["O", 0.561, 0.003, 0.5509], ["Hf", 0.4382, 0.7032, 0.8861], ["O", 0.4476, 0.2726, 0.6391], ["O", 0.1712, 0.0364, 0.8831], ["O", 0.9279, 0.4, 0.0793], ["O", 0.0822, 0.8252, 0.3992], ["O", 0.1137, 0.2877, 0.3496], ["Hf", 0.8729, 0.5555, 0.9783], ["Hf", 0.8974, 0.8504, 0.0617], ["Hf", 0.6027, 0.0119, 0.005], ["Hf", 0.1966, 0.4613, 0.3853], ["O", 0.7739, 0.9463, 0.7511], ["Hf", 0.6731, 0.6673, 0.5008], ["O", 0.0192, 0.5148, 0.3433], ["O", 0.0894, 0.2246, 0.0221], ["O", 0.5466, 0.8536, 0.8969], ["O", 0.169, 0.5997, 0.5193], ["O", 0.3891, 0.9063, 0.3423], ["Hf", 0.1255, 0.7182, 0.8956], ["O", 0.1714, 0.4415, 0.1703], ["Hf", 0.1957, 0.4139, 0.9918], ["O", 0.2338, 0.8748, 0.5657]]}, "structure_after_r2scan": {"lattice_angstrom": [[10.925, 0.524, 0.257], [0.524, 10.63, 0.075], [0.257, 0.075, 11.414]], "sites_fractional": [["O", 0.0947, 0.8189, 0.042], ["Hf", 0.8309, 0.7566, 0.746], ["O", 0.9562, 0.3816, 0.5819], ["O", 0.039, 0.0693, 0.4052], ["Hf", 0.9192, 0.9403, 0.3745], ["Hf", 0.0745, 0.7712, 0.5545], ["O", 0.493, 0.5945, 0.5032], ["Hf", 0.5349, 0.9351, 0.6973], ["O", 0.2621, 0.2862, 0.8802], ["O", 0.4061, 0.8331, 0.6555], ["Hf", 0.576, 0.9659, 0.3685], ["O", 0.5543, 0.5709, 0.0181], ["O", 0.7667, 0.6122, 0.8471], ["O", 0.8578, 0.6502, 0.1003], ["O", 0.4389, 0.0665, 0.0183], ["Hf", 0.215, 0.9758, 0.3862], ["Hf", 0.4004, 0.9539, 0.1541], ["Hf", 0.429, 0.2101, 0.4844], ["O", 0.9477, 0.727, 0.8917], ["Hf", 0.1062, 0.0124, 0.0457], ["O", 0.7096, 0.3098, 0.7087], ["O", 0.6317, 0.3623, 0.2213], ["O", 0.5289, 0.1536, 0.3311], ["Ca", 0.671, 0.7258, 0.1868], ["O", 0.398, 0.4098, 0.1039], ["O", 0.2734, 0.1265, 0.4683], ["O", 0.7508, 0.3979, 0.9514], ["O", 0.9062, 0.1808, 0.8473], ["O", 0.6039, 0.0967, 0.8014], ["Hf", 0.5457, 0.4655, 0.3736], ["O", 0.7491, 0.0331, 0.3673], ["O", 0.1072, 0.812, 0.729], ["Hf", 0.6573, 0.4736, 0.7997], ["O", 0.9046, 0.8521, 0.526], ["O", 0.4096, 0.7832, 0.0901], ["O", 0.3812, 0.384, 0.3999], ["O", 0.5242, 0.3511, 0.8838], ["O", 0.1973, 0.5624, 0.77], ["O", 0.8728, 0.1893, 0.201], ["Hf", 0.062, 0.2152, 0.527], ["Hf", 0.72, 0.2159, 0.3125], ["Hf", 0.385, 0.6, 0.1515], ["Ca", 0.0604, 0.6808, 0.2197], ["O", 0.96, 0.6479, 0.6519], ["O", 0.214, 0.0037, 0.1902], ["O", 0.7214, 0.8624, 0.0165], ["Hf", 0.0944, 0.2128, 0.8367], ["O", 0.58, 0.9449, 0.1851], ["Hf", 0.7797, 0.3709, 0.5447], ["Hf", 0.433, 0.2235, 0.7999], ["O", 0.7243, 0.5334, 0.6386], ["O", 0.6254, 0.303, 0.4635], ["O", 0.6725, 0.7916, 0.6517], ["O", 0.0833, 0.5498, 0.9955], ["O", 0.5225, 0.6032, 0.2555], ["O", 0.3787, 0.0553, 0.7506], ["O", 0.7157, 0.5204, 0.4184], ["Hf", 0.9902, 0.3505, 0.2512], ["Hf", 0.2415, 0.9403, 0.7213], ["O", 0.1243, 0.1256, 0.679], ["O", 0.6782, 0.1782, 0.033], ["O", 0.1833, 0.361, 0.5679], ["Ca", 0.3519, 0.6264, 0.6475], ["O", 0.8761, 0.1631, 0.5826], ["O", 0.5045, 0.5948, 0.7789], ["O", 0.6571, 0.7893, 0.3871], ["O", 0.9229, 0.0194, 0.033], ["Hf", 0.0758, 0.4852, 0.6695], ["Hf", 0.7947, 0.1281, 0.7329], ["O", 0.9021, 0.8474, 0.2253], ["O", 0.2997, 0.6034, 0.9889], ["O", 0.2511, 0.5879, 0.2686], ["O", 0.0182, 0.3992, 0.8214], ["O", 0.2963, 0.7976, 0.8526], ["Hf", 0.5798, 0.3765, 0.0492], ["O", 0.8566, 0.3064, 0.3842], ["Hf", 0.8616, 0.2241, 0.0274], ["O", 0.5334, 0.0342, 0.5376], ["Hf", 0.4555, 0.712, 0.9107], ["O", 0.4359, 0.2876, 0.6443], ["O", 0.166, 0.0237, 0.8824], ["O", 0.9139, 0.3933, 0.0915], ["O", 0.0961, 0.8261, 0.3721], ["O", 0.1183, 0.2916, 0.3696], ["Hf", 0.8983, 0.5328, 0.9678], ["Hf", 0.8949, 0.8334, 0.0452], ["Hf", 0.6133, 0.014, 0.9738], ["Hf", 0.194, 0.4568, 0.3964], ["O", 0.8112, 0.9422, 0.7751], ["Hf", 0.6488, 0.6657, 0.5203], ["O", 0.0211, 0.5128, 0.3251], ["O", 0.0598, 0.2005, 0.0137], ["O", 0.5438, 0.8648, 0.8707], ["O", 0.1699, 0.5996, 0.5242], ["O", 0.3943, 0.9251, 0.3345], ["Hf", 0.1456, 0.6997, 0.8885], ["O", 0.1557, 0.3641, 0.1561], ["Hf", 0.2317, 0.4183, 0.0142], ["O", 0.2044, 0.8995, 0.5483]]}, "run_times": ["r²SCAN and HSE06 on the channel's crystal in our DFT code (8 atoms): 322 s on 16 vCPUs (Intel Xeon).", "melt, quench and vibrations of the glass with PET-MAD, 6 runs (99 atoms): 1,165 to 2,119 s each on 4 vCPUs (AMD EPYC, Intel Xeon).", "r²SCAN relaxation of the glass in our DFT code, 6 runs (99 atoms): 106 to 568 s each on 16 vCPUs (AMD EPYC, Intel Xeon).", "levels of the glass in our DFT code, once with HSE06 and twice with dielectric-dependent PBE0, 6 runs (99 atoms): 459 to 1,024 s each on 16 vCPUs (AMD EPYC, Intel Xeon).", "melt and quench of the insulator on the channel with PET-MAD, 10 runs (239 atoms): 712 to 2,001 s each on 16 vCPUs (AMD EPYC, Intel Xeon).", "r²SCAN relaxation of the stack in our DFT code, 10 runs (239 atoms): 328 to 1,523 s each on 16 vCPUs (AMD EPYC, Intel Xeon)."]}